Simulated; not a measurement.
{"formula": "CaFeSi2O6", "space_group": "P-1", "property": "the electronic and static permittivities, Born charges and optical vibrations at Γ", "method": {"name": "the dielectric response, starting from the crystal as relaxed in revPBE", "program": "our DFT code", "run_in": "revPBE", "as_run": ["Our DFT code calculated the response to a field and the vibrations at Γ by perturbation theory in revPBE, for the relaxed crystal, in its magnetic order."], "by_quantity": ["birefringence: revPBE, of the electrons alone, at long wavelengths; in size", "refractive index: revPBE, of the electrons alone, at long wavelengths"], "in_general": "Perturbation theory gives the electronic permittivity and, except in most magnets, the Born charges. Where it can't take the ground state's functional, another stands in. Harmonic vibrations give the ions' part. Against measurements, r²SCAN's electronic permittivity was typically 5% off (HSE06's 2%), at worst 31% high or 66% low, and the top frequency 3%. Across 120 crystals, r²SCAN's static permittivity was typically 4% off below 20, and 21% above. Our DFT code gives the electrons' response and force constants. A repeat uses VASP. Our own scripts take slopes where runs give only forces or Berry phases, impose symmetry and sum rules, find the modes, and apply Gonze and Lee's formulas.", "caveats": ["In our tests r²SCAN's ε∞ was 7% above measurement in GaAs, but 29% in Cu₂O, whose band edge has d states."]}, "notes": ["Our DFT code calculated the response to a field and the vibrations at Γ by perturbation theory in revPBE, for the relaxed crystal, in its magnetic order."], "caution": "Some of these results are doubtful; see the notes after them.", "structure": {"cell": {"a": 5.312, "b": 6.756, "c": 6.873, "alpha": 83.8, "beta": 79.8, "gamma": 77.8}, "sites": [["Ca", "2i", 0.2362, 0.1967, 0.2906], ["Fe", "2i", 0.2836, 0.5837, 0.9212], ["Si", "2i", 0.2366, 0.1208, 0.8062], ["Si", "2i", 0.2647, 0.6958, 0.3877], ["O", "2i", 0.0011, 0.1302, 0.6673], ["O", "2i", 0.1457, 0.2933, 0.9665], ["O", "2i", 0.1845, 0.6228, 0.6161], ["O", "2i", 0.3306, 0.8885, 0.8885], ["O", "2i", 0.3374, 0.5248, 0.2256], ["O", "2i", 0.4989, 0.1672, 0.6383]], "relaxed_in": "revPBE", "starting_structure": "a measured one from the Crystallography Open Database"}, "values": {"electronic_permittivity": 3.82, "static_permittivity": 11.0, "refractive_index": 1.954, "birefringence": 0.208, "lowest_optical_vibration_at_Γ_in_cm⁻¹": 94, "highest_vibration_at_Γ_without_the_longitudinal_shift_in_cm⁻¹": 982, "highest_vibration_at_Γ_with_the_longitudinal_shift_in_cm⁻¹": 1066}, "notes_on_the_results": {"notes": ["Electronic permittivity ε∞, with the ions held: principal values of 3.53, 3.58 and 4.35, with a mean of 3.82. Well below the gap and above the vibrations, the mean gives a refractive index of 1.954, and the birefringence is 0.208. In revPBE, whose gaps are usually too narrow, the least direct gap is only 0.51 eV, so the index and the figures that follow from it may be too large. In our tests r²SCAN's ε∞ was 7% above measurement in GaAs, but 29% in Cu₂O, whose band edge has d states.", "Born charges in e, as means over directions, with their range over an element's sites: Ca +2.52, Fe +2.34, Si +3.38 to +3.43, O −2.03 to −1.74.", "Static permittivity, with the ions free and the cell held: principal values of 9.69, 10.7 and 12.6, with a mean of 11.0. Of the 7.15 that the ions add to the mean, 1.02 comes from the vibration at 119 cm⁻¹ (kinetic energy 58% Ca, 22% O and 15% Fe), 0.86 from that at 164 cm⁻¹ (48% Fe, 38% O and 12% Si) and 0.83 from that at 207 cm⁻¹ (39% Fe, 30% O and 28% Ca). The polar vibrations' mean frequency, weighted by what each adds and taken over inverse squares, is 198 cm⁻¹.", "Optical vibrations at Γ, without the longitudinal shift, run from 94 to 982 cm⁻¹, and number 57. The lowest one's kinetic energy is 48% Ca, 32% O and 13% Si, and the highest one's 56% O and 44% Si. With the field that a long polar wave brings, the highest frequency in any direction is 1066 cm⁻¹."], "on_the_method": {"caveats": ["In revPBE, whose gaps are usually too narrow, the least direct gap is only 0.51 eV, so the index and the figures that follow from it may be too large."]}}, "run_times": {"this_calculation": ["Our DFT code, revPBE DFPT Γ-point phonons, permittivity and Born charges with their ground state (40 atoms, 96 k-points, 192-point k-mesh for the field's response in a reduced basis, spin-polarised): 3.4 h on 32 vCPUs (AMD EPYC)."]}}